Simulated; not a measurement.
{"formula": "BaLaSb2S6", "space_group": "P2_1/c", "property": "spin–orbit splittings at the band edges", "method": {"name": "r²SCAN with spin–orbit coupling", "program": "dft", "known_error": "In our tests on 11 semiconductors with no atom heavier than tellurium, r²SCAN's split-off energies were typically 5% under the measured ones (in Carrier and Wei, arXiv:cond-mat/0403409), while its gaps are usually too narrow, and its spin splittings have had only one test against measurement (Sakano et al., arXiv:1205.3005)."}, "notes": ["The bands, and so the gap, were made self-consistent with spin–orbit coupling, with no atom moved.", "The crystal has an inversion, which with time reversal keeps every level twofold, so no band's spins are split.", "Coordinates of k are in the reciprocal axes of the conventional cell.", "The remaining notes are on the crystal's structure and ground state.", "The gap in r²SCAN+rVV10 is typically 20 to 30% too narrow, by our tests."], "values": {"r²SCAN_gap_without_the_coupling_eV": 1.34, "r²SCAN_gap_with_the_coupling_eV": 1.31, "valence_top_at": "near k = (0.5, 0, −0.25)", "conduction_bottom_at": "near k = (0, 0.42, 0)", "valence_spin_splitting_meV": 0, "valence_spin_splitting_coefficient_α_eV_Å": 0, "conduction_spin_splitting_meV": 0, "conduction_spin_splitting_coefficient_α_eV_Å": 0}, "structure": {"cell": {"a": 4.294, "b": 14.904, "c": 16.007, "beta": 92.5}, "sites": [["Ba", "4e", 0.2621, 0.2045, 0.1731], ["La", "4e", 0.3053, 0.1236, 0.904], ["Sb", "4e", 0.2831, 0.53, 0.8084], ["Sb", "4e", 0.3088, 0.6382, 0.0292], ["S", "4e", 0.153, 0.0121, 0.0527], ["S", "4e", 0.2144, 0.6692, 0.7246], ["S", "4e", 0.2305, 0.7067, 0.4792], ["S", "4e", 0.2615, 0.1808, 0.3721], ["S", "4e", 0.315, 0.099, 0.5883], ["S", "4e", 0.336, 0.5313, 0.2881]], "relaxed_in": "r²SCAN+rVV10", "starting_structure": "a guess, made by putting other elements into another crystal's structure, and relaxing or resizing it with learned potentials"}, "ground_state": {"method": "r²SCAN+rVV10", "program": "dft", "energy_above_hull_meV_per_atom": 0, "magnetic_order": "none"}, "notes_on_the_results": {"notes": ["Without the coupling, neither edge is a threefold level that lies clear of the other bands, so no split-off energy is given."]}, "run_times": {"this_property": ["r²SCAN single point (40 atoms, 10 k-points): 32 s on 4 vCPUs (AMD EPYC).", "r²SCAN single point (40 atoms, 40 k-points): 11 s on 16 vCPUs (AMD EPYC).", "r²SCAN single point with band energies, 4 runs (40 atoms, 10 k-points): from 17 s (bands at 9 k-points) to 40 s (bands at 33 k-points) on 16 vCPUs (AMD EPYC), summing to 1.7 min.", "r²SCAN+SOC single point with band energies (40 atoms, 10 k-points, with a search for the band edges over many further k-points): 74 s on 16 vCPUs (AMD EPYC).", "Together these used 53 vCPU-minutes."]}}